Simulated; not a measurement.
{"formula": "La3RuAl3Sn2", "space_group": "P-62m", "property": "optical response and colour of a metal", "method": {"name": "r²SCAN", "program": "dft", "known_error": "In our tests on 21 metals, its reflectance near 633 nm missed the measured one by 4 percentage points in the median, but by 19 to 28 in copper, TiN and AuAl₂, and in an earlier test by 38 in VN."}, "notes": ["The spectrum is that of independent particles, without local fields or spin–orbit coupling. The free electrons' damping isn't calculated, but taken as 0.1 eV. The transitions between bands are smeared by 0.1 eV, and their lifetimes, which would smooth peaks and dips, are left out.", "A reflectance is a flat surface's at normal incidence, and the colour is that of its mirror reflection in daylight. They and ε are means over polarisations. The film is free-standing and has that mean ε, and the sunlight is AM1.5G. The sphere is far smaller than the wavelength, and a value for a range is a mean over photon energy. The dip is the lowest clear local minimum from 390 to 750 nm, and its place is only rough.", "r²SCAN misplaces the f levels of La, so the transitions from or to them are unreliable.", "The lowest plasmon is taken as the first energy at which ε₁ rises through zero with an ε₂ under 2, or under 5 if that zero is sharp. The strongest peak of energy loss can lie far higher. Over 8 eV ε₁ often grazes zero, so the plasmon can be many eV wide, and another zero could have counted. Its energy hasn't been tested against measurement."], "values": {"unscreened_plasma_energy_of_free_electrons_eV": 2.41, "polarisation_of_plasmon_and_onset": "none, as they are those of the mean ε", "lowest_plasmon_eV": 13.28, "interband_onset_eV": null, "reflectance_percent": {"450 nm": 51, "550 nm": 51, "633 nm": 49, "650 nm": 48}, "permittivity_at_633_nm": {"ε1": 13, "ε2": 22}, "dip_in_reflectance": {"wavelength_nm": 720, "reflectance_percent": 46}, "interband_ε2": {"0.5 eV": 23, "0.75 eV": 21, "1 eV": 21, "1.25 eV": 22, "1.5 eV": 18, "2 eV": 22, "3 eV": 20, "5 eV": 8.6}, "colour_CIELAB": {"L*": 76, "a*": -1, "b*": -1, "C*": 2}, "sunlight_absorbed_by_an_opaque_piece_percent": 50, "daylight_through_a_10_nm_film_percent": 20, "width_of_hyperbolic_range_eV": 0.0, "absorption_of_a_small_sphere_in_water_um2_per_um3": {"400 to 700 nm": 10, "700 to 1350 nm": 4.5}, "mean_interband_ε2_from_800_to_2500_nm": 21}, "structure": {"cell": {"a": 7.513, "c": 4.572}, "sites": [["La", "3f", 0.3889, 0, 0], ["Ru", "1a", 0, 0, 0], ["Al", "3g", 0.7902, 0, 0.5], ["Sn", "2d", "1/3", "2/3", 0.5]], "relaxed_in": "r²SCAN", "starting_structure": "a guess, made by putting other elements into a known structure and scaling its cell"}, "ground_state": {"method": "r²SCAN", "program": "dft", "energy_above_hull_meV_per_atom": 113, "magnetic_order": "none"}, "notes_on_the_results": {"notes": ["The mean ε₁ first rises through zero at 0.49 eV, but with an ε₂ of 29 that is too damped to count as a plasmon. The lowest zero that is sharp, or has little loss, is the plasmon at 13.28 eV.", "Up to 8 eV, the mean ε₂ of the transitions between bands has a local peak of 22 at 2.4 eV. It is already over 1 at 0.3 eV, the lowest energy that is looked at, so no onset is given. A clear window, in which it stays under 1 just above the plasmon, is looked for only where the plasmon lies under 5 eV.", "At 633 nm, by axis, ε is 14 + 26i across c and 11 + 13i along c. Depending on the polarisation, it reflects 53% across c and 42% along c, a contrast of 11 points.", "The absorption of a small sphere of it in water has no strong, clear peak between 0.5 and 5 eV, but rises to 65 μm² per μm³ by 5 eV. The sphere's plasmon needs ε₁ near −3.5 and a small ε₂.", "From 4.43 eV to 5.05 eV, ε₁ is negative for one polarisation and positive for another, and that is the widest of several such stretches. But to count as hyperbolic it has to be larger in size than ε₂ in both, and no such range is 0.05 eV wide. Within that stretch it comes nearest at 4.84 eV, where ε is −5.2 + 7.6i across c and 2.7 + 9.2i along c."]}, "run_times": {"this_property": ["r²SCAN single point with independent-particle optics (9 atoms, 360 k-points, 149 bands, k·p interpolation between the k-points): 2.0 min on 4 vCPUs (AMD EPYC)."]}}